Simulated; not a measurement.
{"formula": "CaRuAl4", "space_group": "Pmma", "property": "relaxed structure and formation energy", "method": {"name": "r²SCAN", "program": "dft", "known_error": "On alloys and other crystals with few anions or none in our tests, it missed measured formation enthalpies by 0.05 eV per atom and volumes by 1.5% on average. Its competing phases and elements may have used any of our builds. Put on one zero, their energies agreed within 0.13 meV per atom in nine of ten, but about one magnetic run in fifty ended in another state."}, "notes": ["A learned potential took the relaxation's first steps, and DFT finished it. No distortion of lower symmetry was looked for, except any that an order of spins or orbitals brings, so the crystal may be unstable against one.", "The hull is built from a list of measured and predicted phases of these elements, in the same method. Most of those were relaxed by a learned potential and then loosely by DFT, which in a few left the potential's cell as it was.", "In our tests the cohesive energies of 22 transition metals missed by 0.4 eV per atom on average, and a compound carries its elements' errors in proportion.", "The states at the Fermi level are averaged over about 0.1 eV.", "A label such as Al1 counts that element's sites, in the structure's order.", "The formation energy is relative to fcc Ca, hcp Ru and fcc Al.", "Our list of phases has no other structure of this formula, so none was compared."], "structure": {"cell": {"a": 7.821, "b": 4.074, "c": 7.013}, "sites": [["Ca", "2e", 0.25, 0, 0.3814], ["Ru", "2e", 0.25, 0, 0.8088], ["Al", "2a", 0, 0, 0], ["Al", "2f", 0.25, 0.5, 0.0434], ["Al", "4j", 0.0683, 0.5, 0.7009]], "relaxed_in": "r²SCAN", "before_relaxation": {"source": "a calculated one from the Alexandria database", "space_group": "Pmma", "cell": {"a": 7.856, "b": 4.081, "c": 7.045}, "sites": [["Ca", "2e", 0.25, 0, 0.3814], ["Ru", "2e", 0.25, 0, 0.8075], ["Al", "2a", 0, 0, 0], ["Al", "2f", 0.25, 0.5, 0.0449], ["Al", "4j", 0.0667, 0.5, 0.6981]]}}, "values": {"formation_energy_eV_per_atom": -0.478, "energy_above_hull_meV_per_atom": 88, "cohesive_energy_eV_per_atom": 4.27, "band_gap_eV": 0.0, "states_at_fermi_level_per_eV_per_atom": 0.47, "unenhanced_sommerfeld_coefficient_mJ_per_K2_per_mol_of_atoms": 1.1, "density_g_per_cm3": 3.7, "volume_Å3_per_atom": 18.62, "magnetic_order": "none", "dimensions_of_bonding": 3, "is_polar": false, "nearest_neighbours_Å": {"Ru–Al": 2.37, "Ca–Ru": 3.0}, "neighbours": {"Ca": "1 Ru at 3.00 Å and 12 Al at 3.13 to 3.34 Å", "Ru": "8 Al (2 at 2.37, 4 at 2.60 and 2 at 2.62 Å) and 1 Ca at 3.00 Å", "Al1": "2 Ru at 2.37 Å (180° apart), 8 Al (4 at 2.84 and 4 at 2.97 Å) and 2 Ca at 3.31 Å [distorted cuboctahedron]", "Al2": "2 Ru at 2.62 Å, 8 Al (2 at 2.79, 4 at 2.84 and 2 at 3.07 Å) and 2 Ca at 3.13 Å [distorted cuboctahedron]", "Al3": "2 Ru at 2.60 Å, 6 Al at 2.79 to 3.07 Å and 4 Ca (2 at 3.27 and 2 at 3.34 Å)"}, "lowest_mixture_of_other_formulas": [{"formula": "CaAl2", "space_group": "Fd-3m", "share_of_atoms": 0.5, "formation_energy_eV_per_atom": -0.363, "structure_is_from": "the Materials Project"}, {"formula": "RuAl2", "space_group": "Fddd", "share_of_atoms": 0.5, "formation_energy_eV_per_atom": -0.769, "structure_is_from": "the Materials Project"}], "energy_above_that_mixture_meV_per_atom": 88}, "notes_on_the_results": {"notes": ["No lower state came from starting with parallel or opposed spins."]}, "run_times": {"relaxation_and_ground_state": ["The learned potential PET-MAD, first guess at the structure, which DFT may not use (12 atoms): 11 s on 4 vCPUs (AMD EPYC).", "r²SCAN single point, 6 runs (12 atoms): from 8 s (192 k-points, light settings) to 32 s (160 k-points, spin-polarised, light settings) on 4 vCPUs, summing to 1.7 min.", "r²SCAN single point, 5 runs: from 7 s (12 atoms, 400 k-points) to 13 s (24 atoms, 96 k-points, spin-polarised, light settings) on 16 vCPUs (AMD EPYC), summing to 52 s.", "r²SCAN relaxation (12 atoms, 168 k-points, 5 steps): 11 s on 16 vCPUs (AMD EPYC).", "r²SCAN single point with band energies (12 atoms, 224 k-points, bands at 198 k-points): 10 s on 16 vCPUs (AMD EPYC).", "Together these used 27 vCPU-minutes."]}}